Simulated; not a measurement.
{"formula": "Zr2ZnSb3", "space_group": "P-4m2", "property": "Mössbauer parameters", "of": {"nucleus": "121Sb"}, "method": {"name": "r²SCAN", "program": "dft", "known_error": "In our tests its isomer shifts missed 16 measured ones by 0.5 mm/s on average, and its quadrupole couplings missed 83 measured ones of various elements, three of them Sb's, by 10% in the median."}, "notes": ["The parameters are for atoms at rest. Velocities are for the γ ray of 37.13 keV. The coupling is eQVzz, for the ground level's tabulated quadrupole moment Q of −543 mb (Stone, IAEA, INDC(NDS)-0833, 2021). A site's number counts its element's sites in the structure's order.", "The isomer shift is against InSb, from the density at the nucleus by a straight line that is fitted to the measured shifts of 16 sites. In our tests that line put InSb itself at +0.47 mm/s, and not at zero. How well it ranks similar crystals hasn't been tested.", "Spin–orbit coupling is left out, which can move the gradients at and beside Sb. In our tests it moved some heavy elements' by next to nothing, and Bi's in Bi₂Se₃ by over half."], "structure": {"cell": {"a": 3.957, "c": 8.654}, "sites": [["Zr", "2g", 0, 0.5, 0.2661], ["Zn", "1a", 0, 0, 0], ["Sb", "1b", 0.5, 0.5, 0], ["Sb", "2g", 0, 0.5, 0.6254]], "relaxed_in": "r²SCAN", "starting_structure": "a calculated one, made by putting other elements into a structure from the Materials Project or the Crystallography Open Database and relaxing it with the learned potential PET-OMat"}, "values": {"sites": {"Sb1": {"isomer_shift_mm_per_s": 0.98, "quadrupole_coupling_mm_per_s": 7.17, "Vzz_1e21_V_per_m2": -16.4, "asymmetry": 0, "Vzz_axis": "along c"}, "Sb2": {"isomer_shift_mm_per_s": 0.44, "quadrupole_coupling_mm_per_s": -4.76, "Vzz_1e21_V_per_m2": 10.9, "asymmetry": 0.49, "Vzz_axis": "along c (towards a neighbouring Zr)"}}, "mean_isomer_shift_mm_per_s": 0.62}, "ground_state": {"method": "r²SCAN", "program": "dft", "energy_above_hull_meV_per_atom": 5, "magnetic_order": "none"}, "notes_on_the_results": {"notes": ["By Löwdin's projections, Sb1's valence shell holds 1.65 s and 3.89 p electrons, of which the p orbital along the axis of Vzz holds 1.30 electrons, and the two across it 1.29 each on average; Sb2's valence shell holds 1.61 s and 3.61 p electrons, of which the p orbital along the axis of Vzz holds 1.17 electrons, and the two across it 1.22 each on average. These counts move charge from anions to cations, so they compare only between sites with like neighbours, and to about 0.03 electron. In our tests an imbalance of under 0.2 electron followed the gradient poorly. In a few test crystals an s electron was worth about −19 mm/s of shift, and a p electron +1."]}, "run_times": {"this_property": ["r²SCAN single point with electric field gradients (6 atoms, 2,904 k-points): 19 s on 16 vCPUs (AMD EPYC).", "r²SCAN single point with electric field gradients (6 atoms, 1,280 k-points): 29 s on 4 vCPUs (AMD EPYC).", "r²SCAN single point (6 atoms, 648 k-points): 27 s on 4 vCPUs (AMD EPYC).", "Together these used 8.8 vCPU-minutes."]}}